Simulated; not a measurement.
{"formula": "LaPtZn2Ge", "space_group": "Imm2", "property": "Bader charges", "method": {"name": "r²SCAN, with Bader's analysis of the density", "program": "our DFT code", "known_error": "In our tests on over 100 crystals, our DFT code's and VASP's mean charges of an element differed by 0.01 e in the median, and by about 0.3 e at most, in perchlorates, where our DFT code's match a calculation with all the electrons."}, "notes": ["Sites are numbered by element in the order of the structure's list, and are given only where an element's atoms differ by 0.05 e or more.", "A Bader charge is not an oxidation state: in a salt it's usually smaller, and in an alloy it also counts how the atoms share the space.", "Our own script averages the atoms' charges, and gives any maximum of the density on a bond between two like atoms of a non-metal or metalloid to those atoms.", "Electrons between the atoms, as in an electride, count as an atom's unless the density has a maximum there.", "The values leave out spin–orbit coupling."], "values": {"mean_charges_e": {"La": 1.58, "Pt": -1.18, "Zn": 0.03, "Ge": -0.46}, "charges_of_unlike_sites_e": {"Zn1": -0.02, "Zn2": 0.08}, "mean_basin_volumes_Å3": {"La": 21.9, "Pt": 24.0, "Zn": 15.4, "Ge": 19.7}}, "structure": {"cell": {"a": 4.285, "b": 4.35, "c": 10.352}, "sites": [["La", "2a", 0, 0, 0], ["Pt", "2b", 0, 0.5, 0.2574], ["Zn", "2a", 0, 0, 0.6235], ["Zn", "2b", 0, 0.5, 0.7484], ["Ge", "2a", 0, 0, 0.3826]], "relaxed_in": "r²SCAN", "starting_structure": "a calculated one from the Alexandria database"}, "ground_state": {"method": "r²SCAN", "program": "our DFT code", "energy_above_hull_meV_per_atom": 84, "magnetic_order": "none"}, "run_times": {"this_property": ["Our DFT code, r²SCAN single point with Bader charges (5 atoms, 864 k-points): 31 s on 4 vCPUs (AMD EPYC)."]}}